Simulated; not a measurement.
{"formula": "Zr2CoRhBi2", "space_group": "Pm", "property": "relaxed structure and formation energy", "method": {"name": "r²SCAN", "program": "dft", "known_error": "On compounds other than oxides and halides in our tests, it missed measured formation enthalpies by 0.06 eV per atom and volumes by 1.6% on average. Its competing phases and elements may have used any of our builds. Put on one zero, their energies agreed within 0.13 meV per atom in nine of ten, but about one magnetic run in fifty ended in another state."}, "notes": ["A learned potential took the relaxation's first steps, and DFT finished it. No distortion of lower symmetry was looked for, except any that an order of spins or orbitals brings, so the crystal may be unstable against one.", "The values with spin–orbit coupling rest on a further run, with no atom moved. All the others leave it out. In our tests on four compounds of Pb, formation energies lay 0.12 eV per atom below measured enthalpies on average without the coupling, and 0.03 below with it.", "The hull is built from a list of measured and predicted phases of these elements, in the same method. Most of those were relaxed by a learned potential and then loosely by DFT, which in a few left the potential's cell as it was.", "In our tests the cohesive energies of 22 transition metals missed by 0.4 eV per atom on average, and a compound carries its elements' errors in proportion.", "Without spin–orbit coupling, which lowers free atoms of Tl, Pb, Bi and Po, the cohesive energy is too high.", "A label such as Zr1 counts that element's sites, in the structure's order.", "Our list of phases has no other structure of this formula, so none was compared.", "r²SCAN puts the magnetic metals Cr, Fe and Co too low in energy beside many of their compounds, so one that has been made can seem unstable, most of all where that element is among its competing phases. In our tests, the formation energies of CoSb, Co₂P, Zr₂Co, HfCo₂, FeGe, FeSi and Cr₃Si lay about 0.1 to 0.2 eV per atom above measured ones, but those of Pt's alloys with Cr or Fe (CrPt₃, FePt, FePt₃ and Fe₃Pt) lay about as far below."], "caution": "Some of these results are doubtful; see the notes after them.", "structure": {"cell": {"a": 7.722, "b": 4.451, "c": 14.776, "beta": 99.9}, "sites": [["Zr", "1a", 0, 0, 0], ["Zr", "1a", 0.2447, 0, 0.7513], ["Zr", "1a", 0.4937, 0, 0.502], ["Zr", "1a", 0.7468, 0, 0.2444], ["Zr", "1b", 0.0025, 0.5, 0.5029], ["Zr", "1b", 0.2459, 0.5, 0.2448], ["Zr", "1b", 0.4996, 0.5, 0.0021], ["Zr", "1b", 0.7549, 0.5, 0.7538], ["Co", "1a", 0.1859, 0, 0.5647], ["Co", "1a", 0.6864, 0, 0.0623], ["Co", "1a", 0.9391, 0, 0.8149], ["Co", "1b", 0.1863, 0.5, 0.0615], ["Rh", "1a", 0.4328, 0, 0.3093], ["Rh", "1b", 0.4362, 0.5, 0.8144], ["Rh", "1b", 0.6861, 0.5, 0.5653], ["Rh", "1b", 0.9358, 0.5, 0.3094], ["Bi", "1a", 0.1234, 0, 0.3794], ["Bi", "1a", 0.3713, 0, 0.1192], ["Bi", "1a", 0.6326, 0, 0.8786], ["Bi", "1a", 0.8813, 0, 0.6295], ["Bi", "1b", 0.119, 0.5, 0.8779], ["Bi", "1b", 0.3662, 0.5, 0.625], ["Bi", "1b", 0.6236, 0.5, 0.3753], ["Bi", "1b", 0.8724, 0.5, 0.119]], "relaxed_in": "r²SCAN", "before_relaxation": {"source": "a calculated one from the Open Quantum Materials Database", "space_group": "Pm", "cell": {"a": 7.78, "b": 4.484, "c": 14.889, "beta": 99.9}, "sites": [["Zr", "1a", 0, 0, 0], ["Zr", "1a", 0.2449, 0, 0.7512], ["Zr", "1a", 0.4944, 0, 0.502], ["Zr", "1a", 0.7474, 0, 0.2443], ["Zr", "1b", 0.0034, 0.5, 0.5028], ["Zr", "1b", 0.2465, 0.5, 0.2447], ["Zr", "1b", 0.4997, 0.5, 0.0022], ["Zr", "1b", 0.7553, 0.5, 0.7538], ["Co", "1a", 0.1866, 0, 0.5646], ["Co", "1a", 0.6866, 0, 0.0624], ["Co", "1a", 0.9391, 0, 0.8148], ["Co", "1b", 0.1864, 0.5, 0.0615], ["Rh", "1a", 0.4337, 0, 0.3094], ["Rh", "1b", 0.4363, 0.5, 0.8143], ["Rh", "1b", 0.6869, 0.5, 0.5653], ["Rh", "1b", 0.9367, 0.5, 0.3096], ["Bi", "1a", 0.1243, 0, 0.3794], ["Bi", "1a", 0.3715, 0, 0.1192], ["Bi", "1a", 0.6327, 0, 0.8786], ["Bi", "1a", 0.8819, 0, 0.6294], ["Bi", "1b", 0.1191, 0.5, 0.8778], ["Bi", "1b", 0.3668, 0.5, 0.6249], ["Bi", "1b", 0.6245, 0.5, 0.3753], ["Bi", "1b", 0.8727, 0.5, 0.119]]}}, "values": {"formation_energy_eV_per_atom": -0.619, "energy_above_hull_meV_per_atom": 10, "cohesive_energy_eV_per_atom": 4.97, "band_gap_eV": 0.89, "gap_is_direct": false, "least_direct_gap_eV": 0.98, "density_g_per_cm3": 10.12, "volume_Å3_per_atom": 20.85, "magnetic_order": "none", "formation_energy_with_spin_orbit_eV_per_atom": -0.572, "band_gap_with_spin_orbit_eV": 0.82, "least_direct_gap_with_spin_orbit_eV": 0.9, "dimensions_of_bonding": 3, "is_polar": true, "nearest_neighbours_Å": {"Zr–Co": 2.65, "Co–Bi": 2.67, "Zr–Rh": 2.73, "Rh–Bi": 2.75}, "neighbours": {"Zr1": "4 Co (1 at 2.69, 2 at 2.72 and 1 at 2.73 Å) and 6 Bi (1 at 3.09 and 5 at 3.10 Å)", "Zr2, Zr5 and Zr8": "2 Co at 2.69 to 2.72 Å, 2 Rh at 2.74 to 2.82 Å and 6 Bi at 3.06 to 3.27 Å", "Zr3, Zr4 and Zr6": "1 Co at 2.65 to 2.69 Å, 3 Rh at 2.73 to 2.81 Å and 6 Bi at 3.11 to 3.25 Å", "Zr7": "3 Co (1 at 2.71 and 2 at 2.72 Å), 1 Rh at 2.73 Å and 6 Bi at 3.08 to 3.19 Å", "Co1, Co2, Co3 and Co4": "4 Bi at 2.67 to 2.71 Å and 4 Zr at 2.65 to 2.73 Å", "Rh1, Rh2, Rh3 and Rh4": "4 Zr at 2.73 to 2.82 Å and 4 Bi at 2.75 to 2.77 Å", "Bi1": "1 Co at 2.70 Å, 3 Rh at 2.76 Å and 6 Zr (1 at 3.11, 2 at 3.12 and 3 at 3.23 Å)", "Bi2, Bi5 and Bi8": "3 Co at 2.67 to 2.71 Å, 1 Rh at 2.77 Å and 6 Zr at 3.08 to 3.19 Å", "Bi3, Bi4 and Bi6": "2 Co at 2.68 to 2.70 Å, 2 Rh at 2.76 to 2.77 Å and 6 Zr at 3.06 to 3.27 Å", "Bi7": "4 Rh (3 at 2.75 and 1 at 2.77 Å) and 6 Zr (2 at 3.18, 3 at 3.20 and 1 at 3.21 Å)"}, "lowest_mixture_of_other_formulas": [{"formula": "ZrCoBi", "space_group": "F-43m", "share_of_atoms": 0.5, "formation_energy_eV_per_atom": -0.42, "structure_is_from": "the Materials Project"}, {"formula": "ZrRhBi", "space_group": "F-43m", "share_of_atoms": 0.5, "formation_energy_eV_per_atom": -0.838, "structure_is_by_analogy": true}], "energy_above_that_mixture_meV_per_atom": 10}, "notes_on_the_results": {"notes": ["The formation energy is relative to ω-Zr (lower in r²SCAN than its usual form), ferromagnetic fcc Co (lower in r²SCAN than its usual form), fcc Rh and rhombohedral Bi.", "No moments survive from a start with parallel spins.", "The band gap is indirect, from Γ to the zone-boundary point k = (0.5, 0.5, −0.5). The least direct gap lies at Γ. Here k is in the reciprocal axes of the conventional cell.", "Spin–orbit coupling narrows the gap in r²SCAN little, if at all. In our tests on such compounds of Pb, Bi or Po, that gap was typically 20 to 30% narrower than HSE06's, which may itself be too wide."]}, "run_times": {"relaxation_and_ground_state": ["The learned potential PET-OMat, first guess at the structure, which DFT may not use (24 atoms): 10 s on 4 vCPUs (AMD EPYC).", "r²SCAN single point, 2 runs (24 atoms): 48 s (30 k-points) and 76 s (18 k-points, spin-polarised) on 4 vCPUs (AMD EPYC).", "r²SCAN single point, 2 runs (24 atoms): 32 s (84 k-points) and 35 s (96 k-points) on 16 vCPUs (AMD EPYC).", "r²SCAN relaxation (24 atoms, 40 k-points, 4 steps): 37 s on 16 vCPUs (AMD EPYC).", "r²SCAN single point with band energies, 2 runs (24 atoms, 60 k-points): 31 s (bands at 10 k-points) and 61 s (bands at 92 k-points) on 16 vCPUs (AMD EPYC).", "r²SCAN+SOC single point with band energies (24 atoms, 30 k-points, bands at 11 k-points): 1.8 min on 16 vCPUs (AMD EPYC).", "Together these used 89 vCPU-minutes."]}}